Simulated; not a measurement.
{"formula": "Cu2PdF6", "space_group": "C2/c", "property": "magnetic ordering temperature, exchange couplings and magnons", "method": {"name": "r²SCAN+U (U = 3 eV on Cu) fit to collinear orders' energies, with a classical Monte Carlo", "program": "The DFT code and UppASD 6.0.2", "known_error": "Our tests had too few crystals with such spins to give its error."}, "notes": ["The couplings are from the energies of collinear orders, with the relaxed crystal held. 25 runs were made, in cells of up to 36 atoms. The k-meshes have 40 to 80 points.", "The Curie–Weiss temperature is much rougher than an ordering temperature, and can have the wrong sign where couplings compete.", "With the same couplings, quantum spins S would have mean-field and Curie–Weiss temperatures (S + 1)/S times as large as these classical ones.", "With a U the couplings and magnons may still be too strong. Classical spins order too low, which can hide that in the temperature.", "The remaining notes are on the crystal's structure and ground state.", "In our tests on five chlorides and bromides, the gap in r²SCAN with a U was up to 1.5 eV too narrow. We have tested no fluoride, whose gap may be several eV too narrow.", "r²SCAN+U can choose the wrong magnetic order, or give one to a crystal that really has none.", "Where Cu is beyond divalent, the gap and the moments can be false: r²SCAN with a U gave both to LaCuO₃, whose films are paramagnetic metals (Wang et al., arXiv:2504.07369, 2025)."], "caution": "The crystal's structure or ground state is in some doubt; see the notes after the results.", "structure": {"cell": {"a": 9.18, "b": 9.107, "c": 6.741, "beta": 115.09}, "sites": [["Cu", "8f", 0.1296, 0.1011, 0.1425], ["Pd", "4e", 0, 0.451, 0.25], ["F", "8f", 0.1003, 0.0708, 0.4622], ["F", "8f", 0.1444, 0.3929, 0.7318], ["F", "8f", 0.14, 0.3041, 0.2046]], "relaxed_in": "r²SCAN+U (U = 3 eV on Cu)", "starting_structure": "a calculated one from the Alexandria database"}, "values": {"neel_temperature_K": null}, "ground_state": {"method": "r²SCAN+U", "program": "dft", "energy_above_hull_meV_per_atom": 118, "magnetic_order": "antiferromagnetic"}, "notes_on_the_results": {"notes": ["Without a U, this fit gave KCuF₃ five times its measured temperature, so with spins on Cu none of the figures below is given as a value.", "They are fitted to E = −Σ J e·e over pairs of unit vectors, so a positive J favours parallel spins. There are 16 couplings, out to 7.3 Å, which take in those of longer bonds. Of the couplings, 4 are too small to tell from none, and taken as none. The fit has no separate term for one bond within that reach, at 7.28 Å, so its coupling is either missing or taken in by others. The fit misses the energies by 0.02 meV per spin, where those energies span 6.6 meV per spin. The spins are Cu 1.0 μB, by the orders' net moments.", "The chief couplings in meV, each with the first atom's number of such neighbours and how their spins lie: Cu–Cu −1.89 (1 at 2.98 Å, opposed), −2.84 (1 at 3.27 Å, opposed), +0.33 (2 at 3.84 Å, parallel), −0.04 (1 at 4.42 Å, parallel), −0.07 (1 at 4.79 Å, opposed), +0.24 (2 at 5.00 Å, parallel), −0.02 (1 at 5.14 Å, parallel), −0.17 (2 at 5.16 Å, opposed), −0.58 (1 at 6.32 Å, opposed), −0.36 (2 at 6.47 Å, opposed), −0.07 (2 at 6.47 Å, opposed), +0.09 (1 at 6.95 Å, parallel).", "All of one atom's couplings add up to: Cu +7.75 meV. In such a sum each counts as positive where it favours this order. In the model, parallel spins lie 6.6 meV per spin above this order, with the structure held.", "In the model this order is stable against every small turn, so no spiral, canting or other order lies lower.", "In a classical Monte Carlo (UppASD) it orders at 20 K, against 30 K in mean field. The Curie–Weiss temperature is −21 K for these classical spins.", "Magnons, by UppASD's linear spin-wave theory without anisotropy: their band is 18 meV wide, and long waves travel at 6.5 km/s in the fastest direction and 3.7 in the slowest.", "The remaining notes are on the crystal's structure and ground state.", "The crystal's relaxation moved far from the starting structure."]}, "run_times": {"this_property": ["r²SCAN+U single point, 25 runs (spin-polarised): from 13 s (18 atoms, 80 k-points) to 74 s (36 atoms, 40 k-points) on 16 vCPUs (AMD EPYC), summing to 16 min.", "UppASD, classical Heisenberg Monte Carlo temperature scan with the model's ground state and spin waves (8 spins and 68 couplings per cell, supercells of some thousands of spins): 20 s on 16 vCPUs (AMD EPYC).", "Together these used 4.4 vCPU-hours."]}}